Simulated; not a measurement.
{"formula": "Sr2Rh3PdGe4", "space_group": "P-4m2", "property": "orbital make-up of the electronic states", "method": {"name": "r²SCAN, with Löwdin's projections of the states", "program": "our DFT code", "known_error": "In our tests on 61 crystals, our DFT code and VASP agreed within 0.05 eV on a centre and 1 point on a share nine times in ten, but another choice of orbitals often changes a share by 10 to 60% of itself, and typically moves a centre by 0.1 eV, or by 0.3 for an early metal's d and 0.7 for a metal's p."}, "notes": ["Our DFT code projects the states on free atoms' orbitals, made orthogonal by Löwdin's method, and our own script averages over energy, so counts and shares are approximate.", "A shell's centre is the mean energy of the middle 80% of its filled states, over all its element's atoms, and its marks are the means around their 10% and 90% points. Its count includes its share of the bonds, so a formally empty shell has one too.", "Energies are from the Fermi level, and states are counted down to −12 eV, or −17 for Ge 4s and Ge 4p. A shell may have gaps between its marks, so its centre is a mean and needn't be a level. Weight in a distant band can pull a mark far out, and the centre too.", "Densities of states are of both spins, and are converged to about 5%, except beside narrow peaks and in dips. Those at the Fermi level are averaged over about 0.1 eV, so beside a steep edge they take in its tail.", "The rest of the states lies in shells that aren't named, such as most elements' outer s, or in no orbital, as between the atoms. Most metals' empty p shells aren't projected on, so their neighbours' counts and shares take in part of that weight.", "The empty d shell of Sr is projected on for the shares, and not for the counts.", "The d shell of Sr is wide enough to take in part of the neighbours' states, so its weight at the Fermi level can be too high."], "values": {"filled_shells": {"Rh 4d": {"electrons_per_atom": 8.5, "centre_eV": -2.67, "lower_mark_eV": -4.6, "upper_mark_eV": -1.2}, "Pd 4d": {"electrons_per_atom": 9.3, "centre_eV": -3.75, "lower_mark_eV": -5.0, "upper_mark_eV": -2.2}, "Ge 4s": {"electrons_per_atom": 1.5, "centre_eV": -9.03, "lower_mark_eV": -10.3, "upper_mark_eV": -4.0}, "Ge 4p": {"electrons_per_atom": 2.9, "centre_eV": -3.32, "lower_mark_eV": -5.4, "upper_mark_eV": -0.5}}, "states_at_the_fermi_level_per_eV_per_atom": 0.74, "mean_states_per_eV_per_atom_in_ranges_from_the_fermi_level": {"−1.5 to 0 eV": 0.49, "−0.3 to 0 eV": 0.59, "0 to 0.3 eV": 0.62, "0 to 1.5 eV": 0.48}, "shares_at_the_fermi_level_percent": {"Rh 4d": 35, "Ge 4p": 33, "Sr 4d": 15, "Pd 4d": 7, "Ge 4s": 3, "the rest": 6}, "states_at_the_fermi_level_per_eV_per_atom_of_its_element": {"Sr 4d": 0.55, "Rh 4d": 0.87, "Pd 4d": 0.54, "Ge 4s": 0.062, "Ge 4p": 0.61}}, "structure": {"cell": {"a": 4.342, "c": 10.072}, "sites": [["Sr", "2g", 0, 0.5, 0.2528], ["Rh", "1a", 0, 0, 0], ["Rh", "2g", 0, 0.5, 0.6244], ["Pd", "1b", 0.5, 0.5, 0], ["Ge", "1c", 0.5, 0.5, 0.5], ["Ge", "1d", 0, 0, 0.5], ["Ge", "2g", 0, 0.5, 0.8735]], "relaxed_in": "r²SCAN", "starting_structure": "a calculated one from the Alexandria database"}, "ground_state": {"method": "r²SCAN", "program": "our DFT code", "energy_above_hull_meV_per_atom": 97, "magnetic_order": "none"}, "notes_on_the_results": {"notes": ["Within 1.5 eV of the Fermi level the density of states, per eV and atom and averaged over about 0.1 eV, is highest (0.74) at the Fermi level. Within 1.5 eV of the Fermi level it is lowest (0.36) at +1.40 eV."]}, "run_times": {"this_property": ["Our DFT code, r²SCAN single point with density of states, 2 runs (10 atoms, 256 k-points, 1,575-point k-mesh for the density of states): 21 to 37 s each on 16 vCPUs (AMD EPYC).", "Of these, the runs added for the analysis of the shells (methods run: r²SCAN) used 5.6 vCPU-minutes.", "Of these, the runs added for the analysis of the Fermi level (methods run: r²SCAN) used 9.9 vCPU-minutes.", "A calculation may also rest on runs that weren't added for it."]}}